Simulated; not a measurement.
{"formula": "Ca2AlVO6", "space_group": "C2/m", "property": "infrared spectrum", "method": {"name": "r²SCAN, from the harmonic vibrations at Γ and the Born charges", "program": "dft", "known_error": "In our tests of r²SCAN on 200 measured infrared and Raman lines of 41 crystals, half of the frequencies were within 1.6% and nine in ten within 7%, soft ones worst, but no intensity was compared with a measurement."}, "notes": ["By symmetry, the optical modes are 7Ag + 5Bg, seen in Raman spectra alone; and 6Au + 9Bu, seen in infrared spectra alone.", "Only a few kinds of bond are examined in naming a mode's motion, so it may also stretch others.", "The lines are at their harmonic, transverse frequencies. Stability away from Γ wasn't calculated. Intensities are areas, averaged over directions and for a mole of the formula as it's written. A relative one has the largest as 100, and is null where symmetry forbids the line. Brackets give the direction of the field that is absorbed. Only the main shares of the kinetic energy are given.", "The remaining notes are on the crystal's structure and ground state.", "The gap in r²SCAN is typically 20 to 30% too narrow, by our tests."], "structure": {"cell": {"a": 9.081, "b": 5.256, "c": 5.283, "beta": 125.52}, "sites": [["Ca", "4i", 0.2503, 0, 0.7447], ["Al", "2a", 0, 0, 0], ["V", "2d", 0, 0.5, 0.5], ["O", "4i", 0.2517, 0, 0.1882], ["O", "8j", 0.0335, 0.2509, 0.2851]], "relaxed_in": "r²SCAN", "starting_structure": "a calculated one from the Alexandria database"}, "values": {"infrared_active_lines": 15, "strongest_line_cm-1": 293, "its_intensity_km_per_mol": 3548, "total_intensity_km_per_mol": 15617, "highest_polar_longitudinal_frequency_cm-1": 805, "lines": [{"frequency_cm-1": 67, "symmetry": "Bg", "relative_intensity": null, "raman_active": true, "kinetic_energy": "O 100%"}, {"frequency_cm-1": 82, "symmetry": "Bg", "relative_intensity": null, "raman_active": true, "kinetic_energy": "O 94%"}, {"frequency_cm-1": 165, "symmetry": "Au (∥ b)", "relative_intensity": 46, "raman_active": false, "kinetic_energy": "Ca 54%, O 46%"}, {"frequency_cm-1": 192, "symmetry": "Bu (⊥ b)", "relative_intensity": 44, "raman_active": false, "kinetic_energy": "Ca 60%, O 37%"}, {"frequency_cm-1": 198, "symmetry": "Bg", "relative_intensity": null, "raman_active": true, "kinetic_energy": "Ca 93%"}, {"frequency_cm-1": 209, "symmetry": "Ag", "relative_intensity": null, "raman_active": true, "kinetic_energy": "Ca 82%, O 18%"}, {"frequency_cm-1": 211, "symmetry": "Ag", "relative_intensity": null, "raman_active": true, "kinetic_energy": "Ca 69%, O 31%"}, {"frequency_cm-1": 245, "symmetry": "Bu (⊥ b)", "relative_intensity": 20, "raman_active": false, "kinetic_energy": "Ca 65%, O 25%"}, {"frequency_cm-1": 262, "symmetry": "Ag", "relative_intensity": null, "raman_active": true, "kinetic_energy": "O 52%, Ca 48%"}, {"frequency_cm-1": 263, "symmetry": "Au (∥ b)", "relative_intensity": 47, "raman_active": false, "kinetic_energy": "O 49%, V 30%"}, {"frequency_cm-1": 281, "symmetry": "Bu (⊥ b)", "relative_intensity": 70, "raman_active": false, "kinetic_energy": "V 41%, O 30%, Al 21%"}, {"frequency_cm-1": 283, "symmetry": "Au (∥ b)", "relative_intensity": 2, "raman_active": false, "kinetic_energy": "O 94%"}, {"frequency_cm-1": 293, "symmetry": "Bu (⊥ b)", "relative_intensity": 100, "raman_active": false, "kinetic_energy": "V 40%, O 39%, Al 19%"}, {"frequency_cm-1": 325, "symmetry": "Au (∥ b)", "relative_intensity": 26, "raman_active": false, "kinetic_energy": "O 74%, V 18%"}, {"frequency_cm-1": 365, "symmetry": "Bu (⊥ b)", "relative_intensity": 6, "raman_active": false, "kinetic_energy": "O 92%"}, {"frequency_cm-1": 473, "symmetry": "Bg", "relative_intensity": null, "raman_active": true, "kinetic_energy": "O 99%"}, {"frequency_cm-1": 476, "symmetry": "Au (∥ b)", "relative_intensity": 1, "raman_active": false, "kinetic_energy": "Al 70%, V 30%", "motion": "stretches Al–O"}, {"frequency_cm-1": 480, "symmetry": "Bu (⊥ b)", "relative_intensity": 3, "raman_active": false, "kinetic_energy": "Al 66%, V 32%", "motion": "stretches Al–O"}, {"frequency_cm-1": 481, "symmetry": "Bu (⊥ b)", "relative_intensity": 3, "raman_active": false, "kinetic_energy": "Al 67%, V 31%", "motion": "stretches Al–O"}, {"frequency_cm-1": 482, "symmetry": "Ag", "relative_intensity": null, "raman_active": true, "kinetic_energy": "O 100%", "motion": "stretches V–O"}, {"frequency_cm-1": 501, "symmetry": "Bg", "relative_intensity": null, "raman_active": true, "kinetic_energy": "O 100%"}, {"frequency_cm-1": 506, "symmetry": "Ag", "relative_intensity": null, "raman_active": true, "kinetic_energy": "O 100%"}, {"frequency_cm-1": 528, "symmetry": "Ag", "relative_intensity": null, "raman_active": true, "kinetic_energy": "O 100%"}, {"frequency_cm-1": 622, "symmetry": "Au (∥ b)", "relative_intensity": 25, "raman_active": false, "kinetic_energy": "O 99%", "motion": "stretches V–O and Al–O"}, {"frequency_cm-1": 631, "symmetry": "Bu (⊥ b)", "relative_intensity": 25, "raman_active": false, "kinetic_energy": "O 99%", "motion": "stretches V–O and Al–O"}, {"frequency_cm-1": 654, "symmetry": "Bu (⊥ b)", "relative_intensity": 22, "raman_active": false, "kinetic_energy": "O 99%", "motion": "stretches V–O and Al–O"}, {"frequency_cm-1": 840, "symmetry": "Ag", "relative_intensity": null, "raman_active": true, "kinetic_energy": "O 100%", "motion": "stretches V–O and Al–O"}]}, "ground_state": {"method": "r²SCAN", "program": "dft", "energy_above_hull_meV_per_atom": 49, "magnetic_order": "none"}, "notes_on_the_results": {"notes": ["The Born charges, as means over directions and each element's atoms, are 2.49 for Ca, 4.48 for Al, 7.04 for V and −2.75 for O. A line's dipole needn't follow from the mean Born charges, since their principal values run from −4.35 to −1.90 for O."]}, "run_times": {"this_property": ["r²SCAN DFPT Γ-point phonons, permittivity and Born charges with their ground state (10 atoms, 5×5×5 k-mesh, further k-points of its own for the field's response): 28 s on 16 vCPUs (Intel Xeon)."]}}